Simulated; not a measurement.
{"formula": "Nb4CoP", "space_group": "P4/mcc", "property": "electron–phonon coupling and superconductivity", "method": {"name": "Harmonic phonons and their coupling to the electrons by linear response in r²SCAN, without spin–orbit coupling, and then the isotropic Eliashberg equations, with an assumed μ* of 0.13, the conventional value (arXiv:cond-mat/9604124), which we take at the phonons' root mean square energy", "program": "dft", "known_error": "In our tests on 39 superconductors it gave 0.3 to 5.5 times the measured transition temperature, and typically 1.3 times, on 20 its λ was typically 1.5 times the value inferred from experiment, and a few metals that hardly superconduct, or don't, got transitions of up to 12 K."}, "notes": ["The mesh of phonons stands for a supercell 12 Å wide. The electrons' smearing of 0.4 eV, with which the phonons were calculated, can hide a weak charge-density wave. For the sums over the Fermi surface, the phonons and their coupling were interpolated onto a much denser mesh.", "Our own script gets the gap at 0 K, which is Δ and not 2Δ, from the isotropic transition by Mitrović's fit, the coherence length from that gap, and the penetration depth from λ and the plasma energy, as means over directions for a crystal without defects.", "The remaining notes are on the crystal's structure and ground state.", "r²SCAN puts the magnetic metals Cr, Fe and Co too low in energy beside many of their compounds, so one that has been made can seem unstable, most of all where that element is among its competing phases."], "caution": "Some of these results are doubtful; see the notes after them.", "structure": {"cell": {"a": 6.122, "c": 4.998}, "sites": [["Nb", "8m", 0.1576, 0.3339, 0], ["Co", "2a", 0, 0, 0.25], ["P", "2c", 0.5, 0.5, 0.25]], "relaxed_in": "r²SCAN", "starting_structure": "a measured one from the Crystallography Open Database"}, "values": {"electron_phonon_coupling_lambda": 0.56, "lambda_by_the_element_that_moves": {"Nb": 0.44, "Co": 0.08, "P": 0.04}, "three_lowest_branches_share_of_lambda_percent": 10, "most_strongly_coupled_share_of_the_zone_that_gives_half_of_lambda_percent": 43, "superconducting_temperature_K": 2.6, "superconducting_temperature_at_other_mu_star_K": {"0.10": 4.1, "0.16": 1.6}, "superconducting_temperature_anisotropic_K": 2.6, "superconducting_temperature_by_mcmillans_formula_K": 2.9, "superconducting_temperature_by_allen_and_dynes_formula_K": 3.0, "superconducting_gap_meV": 0.41, "gap_spread_percent": 27, "london_penetration_depth_nm": 100, "coherence_length_nm": 71, "sommerfeld_coefficient_with_phonon_enhancement_mJ_per_K2_per_mol_of_formula_units": 16, "states_of_both_spins_at_fermi_level_per_eV_per_atom": 0.73, "plasma_energy_eV": 2.4, "root_mean_square_fermi_speed_1e6_m_per_s": 0.21, "coupling_weighted_logarithmic_mean_phonon_energy_meV": 20, "coupling_weighted_root_mean_square_phonon_energy_meV": 22, "lambda_times_mean_square_phonon_energy_meV2": 280, "phonon_energy_below_which_half_of_lambda_lies_meV": 19, "highest_phonon_energy_meV": 43}, "ground_state": {"method": "r²SCAN", "program": "dft", "energy_above_hull_meV_per_atom": 74, "magnetic_order": "none"}, "notes_on_the_results": {"notes": ["The anisotropic transition temperature is from equations that let the gap vary over the Fermi surface, and follow the density of states away from the Fermi level. At a quarter of that temperature, the middle 90% of the states at the Fermi level have gaps of 0.35 to 0.46 meV, a spread of 27% of their mean.", "With an eighth of the points on the mesh for the Fermi surface, λ comes out within 1%, and the transition within 0.1 K. The full mesh's density of states is within 3% of the converged one. The phonons' own mesh wasn't refined. At q = (0.5, 0, 0) and q = (0.5, 0, 0.5) in the reciprocal axes of the cell that is given, where a distortion would double the primitive cell, the phonons are merely interpolated, so an instability there could be missed."]}, "run_times": {"this_property": ["r²SCAN single point, 2 runs (12 atoms): 7 s (48 k-points) and 23 s (448 k-points) on 4 vCPUs (Intel Xeon).", "r²SCAN relaxation (12 atoms, 180 k-points, 2 steps): 7 s on 16 vCPUs (Intel Xeon).", "r²SCAN DFPT electron–phonon coupling with its ground state, Boltzmann resistivity and Eliashberg equations (12 atoms, 216 k-points, 8-point q-mesh, 4,096-point fine k- and q-mesh): 33 min on 60 vCPUs (Intel Xeon).", "Together these used 33 vCPU-hours."]}}